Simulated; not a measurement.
{"formula": "K2CaZnP2", "space_group": "Ibam", "property": "effective masses", "method": {"name": "r²SCAN+rVV10 without spin–orbit coupling or phonons, as the bare bands' conductivity masses, averaged over each edge's carriers at 300 K", "program": "The DFT code and BoltzTraP2 26.3.1", "known_error": "In our tests against HSE06 with spin–orbit coupling, r²SCAN's mean masses were 8% off for the electrons of 12 semiconductors and 13% off for the holes of nine, which were mostly too light."}, "notes": ["A carrier's mass is the harmonic mean over directions.", "The distance to the next band is the least at one k-point, among the states within 0.1 eV of the edge.", "Coordinates of k are in the reciprocal axes of the conventional cell.", "The remaining notes are on the crystal's structure and ground state.", "The gap in r²SCAN+rVV10 is typically 20 to 30% too narrow, by our tests."], "values": {"electron_mass_mₑ": 0.37, "electron_masses_by_direction_mₑ": {"along c": 0.31, "along a": 0.36, "along b": 0.48}, "electron_density_of_states_mass_mₑ": 0.41, "effective_density_of_conduction_states_at_300_K_per_cm3": 6.7e+18, "conduction_bottom_at": "Γ", "distance_to_the_next_conduction_band_eV": 0.2, "hole_mass_mₑ": 1.2, "hole_masses_by_direction_mₑ": {"along a": 0.58, "along c": 2.0, "along b": 3.6}, "hole_density_of_states_mass_mₑ": 2.3, "effective_density_of_valence_states_at_300_K_per_cm3": 9e+19, "valence_top_at": "near k = (0.43, 0, 0)", "distance_to_the_next_valence_band_eV": 0.22}, "structure": {"cell": {"a": 6.55, "b": 14.538, "c": 6.587}, "sites": [["K", "8j", 0.2212, 0.319, 0], ["Ca", "4a", 0, 0, 0.25], ["Zn", "4b", 0.5, 0, 0.25], ["P", "8j", 0.2178, 0.5905, 0]], "relaxed_in": "r²SCAN+rVV10", "starting_structure": "a calculated one from the Alexandria database"}, "ground_state": {"method": "r²SCAN+rVV10", "program": "dft", "energy_above_hull_meV_per_atom": 52, "magnetic_order": "none"}, "run_times": {"this_property": ["r²SCAN+rVV10 single point with band energies, 6 runs (12 atoms, 32 k-points): from 10 s (bands at 75 k-points) to 27 s (bands at 252 k-points) on 16 vCPUs (Intel Xeon), summing to 1.9 min.", "BoltzTraP2, band interpolation and Boltzmann transport (12 atoms, 5 bands, 581 irreducible k-points): 14 s on 4 vCPUs (AMD EPYC).", "Together these used 31 vCPU-minutes."]}}